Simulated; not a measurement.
{"material": "amorphous Ge₂₁In₁₉Te₆₀", "family": "selector and phase-change alloys", "design": {"base": "Te", "second": "In", "second_percent": 19, "third": "Ge", "third_percent": 21, "fourth": null, "fourth_percent": 0}, "nominal_atomic_percent": {"Ge": 21.0, "In": 19.0, "Te": 60.0}, "method": "A learned potential (a NEP) cooled 6 melts of about 100 atoms (starting temperature 1200 K) at 0.7 to 2.1 K/ps, under 0.3 GPa, and another, PET-MAD, annealed them. r²SCAN+rVV10 then relaxed each glass's atoms and volume at 0 K. The melts were cooled under a load, which was chosen to bring six trial glasses near their measured densities. So fast a quench leaves more disorder than a real glass has, and the composition may really crystallise or unmix. VASP then calculated the cells in r²SCAN+rVV10 at one k-point, without spin. A cell counts as relaxed if no force is over 0.15 eV/Å. A learned potential proposes how the ions follow a strain or a field, and directions in which it slides are pinned. That can leave one cell's modulus a fifth too high. The moduli are Voigt's averages, an upper bound. Neighbours are counted within 0.4 Å of the sum of their covalent radii but not across four-membered rings, and their means are over the atoms. The mean bond length averages each kind of bond's median. The formation energy is from the elements' crystals and molecules, whose runs had their own cutoff and k-meshes, with no correction. The electrons' responses are plain r²SCAN's. The spectrum is of independent electrons on a finer mesh, with the empty bands raised by HSE06's shift. Tauc's line is fitted where α is 100,000 to 400,000 per cm. The index is at 1550 nm, from that spectrum alone. The index leaves out the defects' absorption, below the Tauc gap or under 0.25 eV in r²SCAN. A nearly gapless cell's index can be a fifth from the others'.", "check_against_measurements": {"summary": "Against measurements on chalcogenide films and glasses, this method's mean error, and its root-mean-square error in a change, were: density 3% low and 4% (32 cases, and 1 with no value); Young's modulus 14% low and 20% (32 cases); index 7% high and 11% (18 cases); dielectric constant κ 4% high and 24% (8 cases, and 2 with no value); Tauc gap 22% low and 29% (27 cases). Over amorphous materials of all sorts, they were 1% high and 2% for 50 bond lengths, and 1% high and 13% for 53 coordination numbers. Between like materials the Tauc gap did no better than predicting no change. There were too few cases to judge dielectric constant κ. No formation energy or thermal conductivity was compared.", "properties": {"density": {"bar": "met", "least_change_taken_as_resolved": "10%"}, "Young's modulus": {"bar": "missed, with an error in a change of 20%, against a bar of 13% and 44% for predicting no change", "least_change_taken_as_resolved": "22%"}, "refractive index": {"bar": "missed, with an error in a change of 11%, against a bar of 3.5% and 22% for predicting no change", "least_change_taken_as_resolved": "13%"}, "mean bond length": {"bar": "missed, with an error in a change of 2.7% among films, against a bar of 2% and 22% for predicting no change", "least_change_taken_as_resolved": "4%"}, "mean coordination number": {"bar": "missed, with an error in a change of 13% (15% among films), against a bar of 10% and 69% for predicting no change", "least_change_taken_as_resolved": "17%"}}, "failed": {"Tauc gap, between like materials": "an error in a change of 29%, against a bar of 9% and 24% for predicting no change"}}, "remarks": ["Tauc's line is fitted to the cells' mean r²SCAN spectrum of independent electrons, raised by that much, where α is 100,000 to 400,000 cm⁻¹."], "density_g_per_cm3": {"mean": 5.613, "standard_error": 0.047, "cells": 6}, "youngs_modulus_gpa": {"mean": 25.367, "standard_error": 1.284, "cells": 6}, "refractive_index": {"mean": 4.038, "standard_error": 0.045, "cells": 4}, "static_dielectric_constant": {"mean": 22.7, "standard_error": 0.926, "cells": 4}, "tauc_gap_ev": {"mean": 0.648, "standard_error": 0.016, "cells": 4}, "mean_coordination": {"mean": 3.063, "standard_error": 0.034, "cells": 6}, "mean_bond_length_angstrom": {"mean": 2.803, "standard_error": 0.012, "cells": 6}, "formation_energy_ev_per_atom": {"mean": -0.122, "standard_error": 0.004, "cells": 6}, "reuss_lower_bound_on_youngs_modulus_gpa": 24.196, "neighbours": {"Ge": {"Ge": {"number": 0.238, "median_distance_angstrom": 2.506}, "In": {"number": 0.024, "median_distance_angstrom": 2.66}, "Te": {"number": 3.079, "median_distance_angstrom": 2.728}}, "In": {"Ge": {"number": 0.026, "median_distance_angstrom": 2.66}, "Te": {"number": 4.123, "median_distance_angstrom": 2.868}}, "Te": {"Ge": {"number": 1.078, "median_distance_angstrom": 2.728}, "In": {"number": 1.306, "median_distance_angstrom": 2.868}, "Te": {"number": 0.239, "median_distance_angstrom": 2.872}}}, "spectrum": {"note": "Near and below the gap it includes the defect states that so fast a quench leaves.", "photon_energy_ev": [0.1, 0.6, 1.1, 1.6, 2.1, 2.6, 3.1, 3.6], "epsilon_2": [0.0, 0.357, 4.535, 8.707, 11.089, 12.61, 13.716, 13.733]}, "notes_on_the_results": {"remarks": ["1 of the 6 melts showed Bragg peaks at first, and ended amorphous only when cooled again, faster.", "HSE06's highest filled and lowest empty levels at Γ, which may be a defect's, lie 0.86, 0.62, 0.78, 0.81 eV apart in the cells. It puts the six levels on each side of the gap 0.31 eV further apart, on average, than r²SCAN does.", "The cells' own indices are 4.082, 4.135, 3.918, 4.021, and those cells' mean density is 5.567 g/cm³.", "These cells' mean spectrum absorbs at the index's wavelength (α is about 20,000 cm⁻¹), so that figure is the real part."]}, "run_times": ["melt and quench on a learned NEP in LAMMPS, and an anneal on PET-MAD-S 1.6, 6 runs (98 to 102 atoms): 1,149 to 1,501 s each on 4 vCPUs (AMD EPYC).", "r²SCAN+rVV10 relaxation in VASP, 6 runs (98 to 102 atoms): 688 to 1,248 s each on 16 vCPUs (AMD EPYC).", "r²SCAN response to a field in VASP, 4 runs (98 to 102 atoms): 1,541 to 4,514 s each on 16 vCPUs (AMD EPYC, Intel Xeon).", "r²SCAN+rVV10 force constants in VASP, 4 runs (98 to 102 atoms): 732 to 1,401 s each on 16 vCPUs (AMD EPYC).", "r²SCAN+rVV10 elastic constants in VASP, 6 runs (98 to 102 atoms): 942 to 1,677 s each on 16 vCPUs (AMD EPYC, Intel Xeon).", "HSE06 levels in VASP, 4 runs (98 to 102 atoms): 149 to 462 s each on 16 vCPUs (AMD EPYC, Intel Xeon).", "r²SCAN optical spectrum in VASP, 4 runs (98 to 102 atoms): 541 to 654 s each on 16 vCPUs (AMD EPYC)."]}